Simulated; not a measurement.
{"formula": "RbLi3(NO3)4", "space_group": "R32", "property": "band gap", "method": {"name": "HSE06, without phonons or spin–orbit coupling, but for the values that name the coupling", "program": "dft", "known_error": "In our tests on crystals other than halides to which it gave 4 to 6 eV, HSE06 missed 14 measured band gaps by 0.4 eV on average, nearly always too narrow, and 28 edges of absorption by as much, either way."}, "notes": ["The nitrate ion also absorbs light near 4.1 eV, by an excitation within the ion, which a band gap leaves out (in water at 303 nm: Holliman et al., 2017, Sci. Rep. 7, 11105).", "Coordinates of k are in the reciprocal axes of the conventional cell."], "structure": {"cell": {"a": 9.78, "c": 8.375}, "sites": [["Rb", "3a", 0, 0, 0], ["Li", "9d", 0.5381, 0, 0], ["N", "3b", 0, 0, 0.5], ["N", "9e", 0.4564, 0, 0.5], ["O", "9e", 0.5857, 0, 0.5], ["O", "9e", 0.8717, 0, 0.5], ["O", "18f", -0.0001, 0.2122, 0.7917]], "relaxed_in": "r²SCAN", "starting_structure": "a calculated one from the Alexandria database"}, "values": {"band_gap_eV": 4.74, "gap_type": "direct", "valence_top_at": "zone-boundary point k = (0, 1, 0.5)", "conduction_bottom_at": "zone-boundary point k = (0, 1, 0.5)", "least_direct_gap_eV": 4.74, "band_gap_with_spin_orbit_eV": 4.74}, "ground_state": {"method": "r²SCAN", "program": "dft", "energy_above_hull_meV_per_atom": 46, "band_gap_eV": 3.24, "magnetic_order": "none"}, "notes_on_the_results": {"notes": ["Spin–orbit coupling doesn't change the gap in r²SCAN on this structure, and so is taken not to change HSE06's."]}, "run_times": {"this_property": ["HSE06 single point with band energies (20 atoms, 3×3×3 k-mesh, bands at 3 k-points): 26 s on 16 vCPUs (Intel Xeon).", "r²SCAN+SOC single point with band energies (20 atoms, 54 k-points, with a search for the band edges over many further k-points): 42 s on 16 vCPUs (Intel Xeon).", "Together these used 18 vCPU-minutes.", "Of these, the runs added for a study of the band edges with spin–orbit coupling (methods run: r²SCAN+SOC) used 11 vCPU-minutes.", "A calculation may also rest on runs that weren't added for it."]}}